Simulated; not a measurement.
{"series": "A metal's adatom takes a ligand from the terrace and desorbs (the metal and its face: Nb on Nb(110); the atoms of that element that it already has: 1; its other ligands, which are O atoms: 0; the atoms of that element on the cell's terrace: 1)", "what_changes": "the element that it takes", "about": "These values are gathered from the members' own records, and the series may have further members that aren't given here. A pair of members is compared in the methods that have both. The methods disagree on it if two put it in opposite orders, each by more than any stated margin, and it's otherwise too close to tell if one is within that margin. Signs are counted likewise. A percentage is null where the mean size is within the margin. Agreement between methods doesn't show that they're right.", "quantities": [{"quantity": "the barrier to the ligand's uptake, from the lowest earlier minimum, in eV", "methods_and_checks": ["Plane-wave PAW DFT on slabs in the DFT code, with no zero-point terms. A learned potential proposed the structures, r²SCAN+rVV10 converged them, and any other method is a single point on those. This sort of step hasn't been checked against measurements. In a related check of 14 measured bonds of H, O, Cl and I atoms to metals, r²SCAN+rVV10 overbound by a mean 12% (28% in the four with a halogen), where RPBE erred by 5%. RPBE has no dispersion term, so can put a state that dispersion binds, as it does a large adsorbed molecule, far too high. The methods' agreement is therefore also counted without it. Each member's path starts from just one arrangement. So a difference of several tenths of an eV, or as much as a barrier itself, may only reflect the side from which the ligand comes, or a missed path."], "members": [{"member": "F", "note": "Its own record lists a doubt. The barrier counts from before a move of 3.9 Å to the path's start, whose own saddle wasn't located. ", "r²SCAN+rVV10": 0.49, "rev-vdW-DF2": 0.41, "RPBE": 0.39}, {"member": "Cl", "note": "Its own record lists a doubt. One of its adsorbed product's ligands still sits in a hollow of the terrace. ", "r²SCAN+rVV10": 0.5, "rev-vdW-DF2": 0.43, "RPBE": 0.38}, {"member": "Br", "note": "Its own record lists a doubt. One of its adsorbed product's ligands still sits in a hollow of the terrace.", "r²SCAN+rVV10": 0.41, "rev-vdW-DF2": 0.31, "RPBE": 0.29}], "agreement": {"margin": 0.03, "all methods but RPBE": {"on_each_member's_sign": {"agree": 3, "disagree": 0}, "on_each_pair's_order": {"agree": 2, "disagree": 0, "too_close_to_tell": 1}}, "all methods": {"on_each_member's_sign": {"agree": 3, "disagree": 0}, "on_each_pair's_order": {"agree": 2, "disagree": 0, "too_close_to_tell": 1}}, "rev-vdW-DF2 against r²SCAN+rVV10": {"on_each_member's_sign": {"agree": 3, "disagree": 0}, "on_each_pair's_order": {"agree": 2, "disagree": 0, "too_close_to_tell": 1}, "mean_difference": -0.0833, "mean_absolute_difference_as_percent_of_the_mean_size": 17.9, "mean_absolute_difference_in_changes_between_members_as_percent_of_their_mean_size": 33.3}, "RPBE against r²SCAN+rVV10": {"on_each_member's_sign": {"agree": 3, "disagree": 0}, "on_each_pair's_order": {"agree": 2, "disagree": 0, "too_close_to_tell": 1}, "mean_difference": -0.113, "mean_absolute_difference_as_percent_of_the_mean_size": 24.3, "mean_absolute_difference_in_changes_between_members_as_percent_of_their_mean_size": 22.2}}}, {"quantity": "the reaction energy of the ligand's uptake, to the lowest adsorbed product found, in eV", "methods_and_checks": ["Plane-wave PAW DFT on slabs in the DFT code, with no zero-point terms. A learned potential proposed the structures, r²SCAN+rVV10 converged them, and any other method is a single point on those. This sort of step hasn't been checked against measurements. In a related check of 14 measured bonds of H, O, Cl and I atoms to metals, r²SCAN+rVV10 overbound by a mean 12% (28% in the four with a halogen), where RPBE erred by 5%. RPBE has no dispersion term, so can put a state that dispersion binds, as it does a large adsorbed molecule, far too high. The methods' agreement is therefore also counted without it."], "members": [{"member": "F", "note": "Its own record lists a doubt.", "r²SCAN+rVV10": -0.25, "rev-vdW-DF2": -0.41, "RPBE": -0.48}, {"member": "Cl", "note": "Its own record lists a doubt. One of its adsorbed product's ligands still sits in a hollow of the terrace.", "r²SCAN+rVV10": 0.1, "rev-vdW-DF2": 0.06, "RPBE": 0.06}, {"member": "Br", "note": "Its own record lists a doubt. One of its adsorbed product's ligands still sits in a hollow of the terrace.", "r²SCAN+rVV10": 0.04, "rev-vdW-DF2": 0.01, "RPBE": 0.02}], "agreement": {"margin": 0.03, "all methods but RPBE": {"on_each_member's_sign": {"agree": 2, "disagree": 0, "too_close_to_tell": 1}, "on_each_pair's_order": {"agree": 3, "disagree": 0}}, "all methods": {"on_each_member's_sign": {"agree": 2, "disagree": 0, "too_close_to_tell": 1}, "on_each_pair's_order": {"agree": 3, "disagree": 0}}, "rev-vdW-DF2 against r²SCAN+rVV10": {"on_each_member's_sign": {"agree": 2, "disagree": 0, "too_close_to_tell": 1}, "on_each_pair's_order": {"agree": 3, "disagree": 0}, "mean_difference": -0.0767, "mean_absolute_difference_as_percent_of_the_mean_size": 59.0, "mean_absolute_difference_in_changes_between_members_as_percent_of_their_mean_size": 37.1}, "RPBE against r²SCAN+rVV10": {"on_each_member's_sign": {"agree": 2, "disagree": 0, "too_close_to_tell": 1}, "on_each_pair's_order": {"agree": 3, "disagree": 0}, "mean_difference": -0.0967, "mean_absolute_difference_as_percent_of_the_mean_size": 74.4, "mean_absolute_difference_in_changes_between_members_as_percent_of_their_mean_size": 60.0}}}, {"quantity": "the desorption energy of the lowest adsorbed product found, in eV", "methods_and_checks": ["Plane-wave PAW DFT on slabs in the DFT code, with no zero-point terms. A learned potential proposed the structures, r²SCAN+rVV10 converged them, and any other method is a single point on those. This sort of step hasn't been checked against measurements. In a related check of 14 measured bonds of H, O, Cl and I atoms to metals, r²SCAN+rVV10 overbound by a mean 12% (28% in the four with a halogen), where RPBE erred by 5%. RPBE has no dispersion term, so can put a state that dispersion binds, as it does a large adsorbed molecule, far too high. The methods' agreement is therefore also counted without it."], "members": [{"member": "F", "note": "Its own record lists a doubt.", "r²SCAN+rVV10": 4.6, "rev-vdW-DF2": 4.59, "RPBE": 3.54}, {"member": "Cl", "note": "Its own record lists a doubt. One of its adsorbed product's ligands still sits in a hollow of the terrace.", "r²SCAN+rVV10": 5.46, "rev-vdW-DF2": 5.42, "RPBE": 3.88}, {"member": "Br", "note": "Its own record lists a doubt. One of its adsorbed product's ligands still sits in a hollow of the terrace.", "r²SCAN+rVV10": 5.81, "rev-vdW-DF2": 5.76, "RPBE": 4.19}], "agreement": {"margin": 0.03, "all methods but RPBE": {"on_each_member's_sign": {"agree": 3, "disagree": 0}, "on_each_pair's_order": {"agree": 3, "disagree": 0}}, "all methods": {"on_each_member's_sign": {"agree": 3, "disagree": 0}, "on_each_pair's_order": {"agree": 3, "disagree": 0}}, "rev-vdW-DF2 against r²SCAN+rVV10": {"on_each_member's_sign": {"agree": 3, "disagree": 0}, "on_each_pair's_order": {"agree": 3, "disagree": 0}, "mean_difference": -0.0333, "mean_absolute_difference_as_percent_of_the_mean_size": 0.6, "mean_absolute_difference_in_changes_between_members_as_percent_of_their_mean_size": 3.3}, "RPBE against r²SCAN+rVV10": {"on_each_member's_sign": {"agree": 3, "disagree": 0}, "on_each_pair's_order": {"agree": 3, "disagree": 0}, "mean_difference": -1.42, "mean_absolute_difference_as_percent_of_the_mean_size": 26.8, "mean_absolute_difference_in_changes_between_members_as_percent_of_their_mean_size": 46.3}}}, {"quantity": "the reaction energy, to the product in the gas, in eV", "methods_and_checks": ["Plane-wave PAW DFT on slabs in the DFT code, with no zero-point terms. A learned potential proposed the structures, r²SCAN+rVV10 converged them, and any other method is a single point on those. This sort of step hasn't been checked against measurements. In a related check of 14 measured bonds of H, O, Cl and I atoms to metals, r²SCAN+rVV10 overbound by a mean 12% (28% in the four with a halogen), where RPBE erred by 5%. RPBE has no dispersion term, so can put a state that dispersion binds, as it does a large adsorbed molecule, far too high. The methods' agreement is therefore also counted without it."], "members": [{"member": "F", "note": "Its own record lists a doubt.", "r²SCAN+rVV10": 4.35, "rev-vdW-DF2": 4.18, "RPBE": 3.06}, {"member": "Cl", "note": "Its own record lists a doubt. One of its adsorbed product's ligands still sits in a hollow of the terrace.", "r²SCAN+rVV10": 5.56, "rev-vdW-DF2": 5.48, "RPBE": 3.95}, {"member": "Br", "note": "Its own record lists a doubt. One of its adsorbed product's ligands still sits in a hollow of the terrace.", "r²SCAN+rVV10": 5.85, "rev-vdW-DF2": 5.77, "RPBE": 4.21}], "agreement": {"margin": 0.03, "all methods but RPBE": {"on_each_member's_sign": {"agree": 3, "disagree": 0}, "on_each_pair's_order": {"agree": 3, "disagree": 0}}, "all methods": {"on_each_member's_sign": {"agree": 3, "disagree": 0}, "on_each_pair's_order": {"agree": 3, "disagree": 0}}, "rev-vdW-DF2 against r²SCAN+rVV10": {"on_each_member's_sign": {"agree": 3, "disagree": 0}, "on_each_pair's_order": {"agree": 3, "disagree": 0}, "mean_difference": -0.11, "mean_absolute_difference_as_percent_of_the_mean_size": 2.1, "mean_absolute_difference_in_changes_between_members_as_percent_of_their_mean_size": 6.0}, "RPBE against r²SCAN+rVV10": {"on_each_member's_sign": {"agree": 3, "disagree": 0}, "on_each_pair's_order": {"agree": 3, "disagree": 0}, "mean_difference": -1.51, "mean_absolute_difference_as_percent_of_the_mean_size": 28.8, "mean_absolute_difference_in_changes_between_members_as_percent_of_their_mean_size": 23.3}}}]}